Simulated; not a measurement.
{"formula": "Sr2Rh3IrSb4", "space_group": "P-4m2", "property": "surface energy and work function", "of": {"face": "(0 0 1)", "terminations": ["half a plane of Sr, with Rh at 1.36 Å beneath it as cut", "half a plane of Sr, with Sb at 1.27 Å beneath it as cut"]}, "method": {"name": "r²SCAN on a slab", "program": "dft", "known_error": "In our r²SCAN tests on four faces of Fe and Ni, work functions were 0.25 to 1.0 eV too low, and Fe's mean surface energy matched measurement; other magnets' are untested."}, "notes": ["The slab was started in the crystal's magnetic order, and no other was tried at the face.", "The surface stress is rough: in our test on one face of a metal, it went from 0.8 to 1.9 N/m with the mesh and the thickness.", "The moments are sizes, for each element's outermost atoms, however deep those lie. Each is within a sphere whose radius is about 0.4 of its atom's shortest bond, so a change in that bond at the face changes the value by that alone.", "The cut leaves half of one plane on each side, and a face that ends in a whole plane can have very different values.", "The cut breaks 19.2 Sr–Sb (3.47 to 3.51 Å), 14.4 Sr–Rh (3.49 to 3.50 Å), 4.8 Rh–Sb (2.63 Å) and 4.8 Sr–Ir (3.49 Å) bonds per nm², for the two new faces together.", "The slab's two sides differ, so its energy and stress are their means, and any pair of numbers is in the order of the terminations.", "The slab is bare and stoichiometric. A learned potential (PET-OMat) chose its cut and starting positions, from which r²SCAN relaxed it, with its middle held. A reconstruction may have been missed, and no other thickness was tried.", "The values leave out spin–orbit coupling.", "The remaining notes are on the crystal's structure and ground state.", "The magnetic orders were compared without spin–orbit coupling, which is strong on Rh, and can change which is lowest."], "caution": "The crystal's structure or ground state is in some doubt; see the notes after the results.", "values": {"mean_surface_energy_J_per_m2": 1.04, "work_function_eV": [2.47, 2.2], "mean_tensile_surface_stress_averaged_over_directions_N_per_m": 0.2, "outer_atoms_move_out_from_slab_middle_A": [{"Sr": -0.28}, {"Sr": -0.41}], "moment_within_spheres_of_topmost_atoms_μB": [{"Rh": 0.0}, {"Rh": 0.33}], "their_moment_within_spheres_in_the_crystal_μB": [{"Rh": 0.01}, {"Rh": 0.34}]}, "structure": {"cell": {"a": 4.559, "c": 10.622}, "sites": [["Sr", "2g", 0, 0.5, 0.249], ["Rh", "1a", 0, 0, 0], ["Rh", "2g", 0, 0.5, 0.623], ["Ir", "1b", 0.5, 0.5, 0], ["Sb", "1c", 0.5, 0.5, 0.5], ["Sb", "1d", 0, 0, 0.5], ["Sb", "2g", 0, 0.5, 0.8708]], "relaxed_in": "r²SCAN", "starting_structure": "a calculated one from the Alexandria database", "slab": {"atoms": 40, "thickness_A": 21.2, "surface_cell": {"a": 4.56, "b": 9.12, "gamma": 90.0}}}, "ground_state": {"method": "r²SCAN", "program": "dft", "energy_above_hull_meV_per_atom": 12, "magnetic_order": "antiferromagnetic", "kind_of_order_is_decided_in_this_method": false}, "notes_on_the_results": {"notes": ["Another cut of this face gives 1.07 J/m², as the mean of its two sides.", "The remaining notes are on the crystal's structure and ground state.", "The magnetic order is undecided, since the lowest states are too close to rank with confidence. DFT often gives a metal weak moments that the real one lacks, so this one's may not be real."]}, "run_times": {"this_property": ["The learned potential PET-OMat, first guess at the structure, which DFT may not use (20 atoms): 11 s on 4 vCPUs (AMD EPYC).", "The learned potential PET-OMat, screening and relaxations of candidate slabs, 3 runs (at most 96 atoms): from 57 s (1 face) to 3.0 min (9 faces) on 16 vCPUs (AMD EPYC), summing to 5.0 min.", "r²SCAN relaxation in a fixed cell, 8 runs (spin-polarised, cell with vacuum): from 89 s (20 atoms, 64 k-points, 5 steps) to 7.5 min (60 atoms, 16 k-points, 5 steps) on 16 vCPUs, summing to 40 min.", "r²SCAN single point, 11 runs: from 37 s (20 atoms, 540 k-points) to 7.6 min (40 atoms, 288 k-points, spin-polarised) on 16 vCPUs, summing to 41 min.", "Together these used 23 vCPU-hours.", "These runs were for 5 cuts of its faces together."]}}